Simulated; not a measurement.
{"formula": "Mg2RhGe", "space_group": "R3m", "property": "orbital make-up of the electronic states", "method": {"name": "r²SCAN, with Löwdin's projections of the states", "program": "our DFT code", "known_error": "In our tests on 61 crystals, our DFT code and VASP agreed within 0.05 eV on a centre and 1 point on a share nine times in ten, but another choice of orbitals often changes a share by 10 to 60% of itself, and typically moves a centre by 0.1 eV, or by 0.3 for an early metal's d and 0.7 for a metal's p."}, "notes": ["Our DFT code projects the states on free atoms' orbitals, made orthogonal by Löwdin's method, and our own script averages over energy, so counts and shares are approximate.", "A shell's centre is the mean energy of the middle 80% of its filled states, over all its element's atoms, and its marks are the means around their 10% and 90% points. Its count includes its share of the bonds, so a formally empty shell has one too.", "Energies are from the Fermi level, and states are counted down to −12 eV, or −17 for Ge 4s and Ge 4p. A shell may have gaps between its marks, so its centre is a mean and needn't be a level. Weight in a distant band can pull a mark far out, and the centre too.", "Densities of states are of both spins, and are converged to about 5%, except beside narrow peaks and in dips. Those at the Fermi level are averaged over about 0.1 eV, so beside a steep edge they take in its tail.", "The rest of the states lies in shells that aren't named, such as most elements' outer s, or in no orbital, as between the atoms. Most metals' empty p shells aren't projected on, so their neighbours' counts and shares take in part of that weight."], "caution": "The crystal's structure or ground state is in some doubt; see the notes after the results.", "structure": {"cell": {"a": 4.271, "c": 13.457}, "sites": [["Mg", "3a", 0, 0, 0], ["Mg", "3a", 0, 0, 0.2148], ["Rh", "3a", 0, 0, 0.4236], ["Ge", "3a", 0, 0, 0.7752]], "relaxed_in": "r²SCAN", "starting_structure": "a calculated one from the Alexandria database"}, "values": {"filled_shells": {"Rh 4d": {"electrons_per_atom": 8.7, "centre_eV": -2.53, "lower_mark_eV": -4.4, "upper_mark_eV": -1.1}, "Ge 4s": {"electrons_per_atom": 1.6, "centre_eV": -9.17, "lower_mark_eV": -10.2, "upper_mark_eV": -4.4}, "Ge 4p": {"electrons_per_atom": 3.6, "centre_eV": -3.31, "lower_mark_eV": -5.4, "upper_mark_eV": -0.6}}, "states_at_the_fermi_level_per_eV_per_atom": 0.26, "mean_states_per_eV_per_atom_in_ranges_from_the_fermi_level": {"−1.5 to 0 eV": 0.53, "−0.3 to 0 eV": 0.35, "0 to 0.3 eV": 0.19, "0 to 1.5 eV": 0.29}, "shares_at_the_fermi_level_percent": {"Ge 4p": 39, "Rh 4d": 36, "Ge 4s": 3, "the rest": 21}, "states_at_the_fermi_level_per_eV_per_atom_of_its_element": {"Rh 4d": 0.38, "Ge 4s": 0.036, "Ge 4p": 0.41}}, "ground_state": {"method": "r²SCAN", "program": "our DFT code", "energy_above_hull_meV_per_atom": 84, "magnetic_order": "none"}, "notes_on_the_results": {"notes": ["Within 1.5 eV of the Fermi level the density of states, per eV and atom and averaged over about 0.1 eV, is highest (0.73) at −1.30 eV. Within 1.5 eV of the Fermi level it is lowest (0.18) at +0.20 eV.", "The remaining notes are on the crystal's structure and ground state.", "The crystal lies 84 meV per atom above another structure of this formula, one from OQMD in space group P6_3/mmc."]}, "run_times": {"this_property": ["Our DFT code, r²SCAN single point with density of states (4 atoms, 10×10×10 k-mesh, 18×18×18 k-mesh for the density of states): 91 s on 4 vCPUs (Intel Xeon)."]}}